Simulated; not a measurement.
{"formula": "C4H12O3P2", "space_group": "C2/c", "property": "refractive index and optical absorption", "method": {"name": "r²SCAN+rVV10 by independent particles, moved to HSE06's gap, without excitons, local fields, phonons or spin–orbit coupling", "program": "dft", "known_error": "In our tests on three crystals of molecules or rare-gas atoms the refractive index was 6 to 9% too high, partly because their relaxed cells are denser than the measured ones."}, "notes": ["The onsets rest on HSE06's gap, which is too narrow in such crystals, and leave out excitons, which lower a real edge and so take back much of that error, or reverse it. In our two tests, that gap lay 0.3 and 0.4 eV above the measured edge of absorption.", "The remaining notes are on the crystal's structure and ground state.", "In a crystal of molecules, the gap in r²SCAN+rVV10 was typically 35 to 45% narrower than by G₀W₀ in our tests."], "caution": "The crystal's structure or ground state is in some doubt; see the notes after the results.", "structure": {"cell": {"a": 7.886, "b": 8.48, "c": 11.989, "beta": 109.44}, "sites": [["C", "8f", -0.0001, 0.2059, 0.0315], ["C", "8f", 0.2597, 0.4101, 0.1876], ["H", "8f", 0.0157, 0.2627, 0.9537], ["H", "8f", 0.1047, 0.1168, 0.0641], ["H", "8f", 0.1328, 0.1516, 0.4922], ["H", "8f", 0.1596, 0.1957, 0.781], ["H", "8f", 0.209, 0.0402, 0.8871], ["H", "8f", 0.2865, 0.4959, 0.2589], ["P", "8f", 0.0269, 0.3586, 0.1379], ["O", "4e", 0, 0.2653, 0.25], ["O", "8f", 0.1009, 0.4924, 0.4001]], "relaxed_in": "r²SCAN+rVV10", "starting_structure": "a calculated one from the Materials Project"}, "values": {"refractive_index_at_long_wavelengths": 1.58, "electronic_permittivity": 2.49, "refractive_index_at_589_nm": 1.59, "refractive_index_at_589_nm_by_polarisation": {"at 8° from c": 1.58, "along b": 1.6, "nearly perpendicular to the bc plane": 1.6}, "birefringence_at_long_wavelengths": 0.016, "birefringence_at_589_nm": 0.017, "abbe_number": 68, "onset_of_direct_absorption_at_1_per_μm_eV": 7.43, "onset_above_band_gap_eV": 0.11, "onset_of_direct_absorption_at_10_per_μm_eV": 8.31, "direct_absorption_at_589_nm_per_μm": 0, "efficiency_of_an_ideal_solar_cell_0.5_μm_thick_by_direct_absorption_percent": 0.0}, "ground_state": {"method": "r²SCAN+rVV10", "program": "dft", "energy_above_hull_meV_per_atom": 0, "magnetic_order": "none"}, "notes_on_the_results": {"notes": ["Every transition is moved up by 1.12 eV, which makes the least direct gap 7.32 eV, as in HSE06. That is also its band gap.", "The transition across r²SCAN+rVV10's least direct gap, at Γ, is allowed: its Kane energy 2|p|²/m is 1.12 eV, as a mean over polarisations.", "Some polarisation reaches 1 per μm at 7.34 eV, and at 7.67 eV all of them do, a spread of 0.34 eV. The first polarisation lies at 34° from c and the last at 13° from a, 89° apart.", "Up to 14 eV, the mean ε₂, smoothed by 0.1 eV, has a peak of 4.3 at 11.9 eV.", "The remaining notes are on the crystal's structure and ground state.", "Learned potentials relaxed some other structures of this formula and put them higher, and DFT didn't calculate them, so one may still be lower."]}, "run_times": {"this_property": ["HSE06 single point with band energies (42 atoms, 18 k-points, bands at 5 k-points): 19 s on 16 vCPUs (AMD EPYC).", "r²SCAN+rVV10 single point with independent-particle optics (42 atoms, 48 k-points, 158 bands, k·p interpolation between the k-points): 25 s on 16 vCPUs (AMD EPYC).", "r²SCAN+rVV10 single point with independent-particle optics (42 atoms, 48 k-points, 1 k-point for the optics, 71 empty bands): 20 s on 16 vCPUs (AMD EPYC).", "Together these used 17 vCPU-minutes."]}}